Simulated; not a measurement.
{"series": "Capture at the (+2/+1) level of Ti_Si in 4H-SiC, alone and with a neighbouring defect", "what_changes": "the neighbour", "about": "These values are gathered from the members' own records, and the series may have further members that aren't given here. A pair of members is compared in the methods that have both. The methods disagree on it if two put it in opposite orders, each by more than any stated margin, and it's otherwise too close to tell if one is within that margin. Signs are counted likewise. A percentage is null where the mean size is within the margin. Agreement between methods doesn't show that they're right.", "quantities": [{"quantity": "the level above the valence band, in eV", "methods_and_checks": ["DFT, in supercells of 120 to 224 sites, with the screened hybrid HSE06, r²SCAN with 1/ε∞ of exact exchange (DD-r²SCAN), the middle-range hybrid HISS and plain r²SCAN. Each has its own band edges and its own curves, along the line between the two charges' minima. A small v is a vacancy. HSE06's levels passed their lab check, missing 55 measured ones, mostly in Si, Ge and GaN, by 0.13 eV on average (10% of the gap), while HISS's and r²SCAN's failed it. HSE06's differences within a host missed by 0.14 eV, nearly their own mean size, its only three in oxides were about 0.4 eV too shallow, and no gate oxide or silicon nitride was checked."], "members": [{"member": "Ti_Si–v_C", "note": "It lies on the hexagonal site of C and the quasi-cubic site of Si.", "DD-r²SCAN": 0.97, "HISS": 1.14, "r²SCAN": 0.49}, {"member": "Ti_Si–C_i", "note": "It lies on the quasi-cubic site of Si. +1 is never the stable charge. Its own record has further notes.", "DD-r²SCAN": 1.1, "r²SCAN": 0.65}, {"member": "O_C–Ti_Si", "note": "It lies on the hexagonal site of C and the quasi-cubic site of Si.", "HISS": 1.58, "r²SCAN": 1.36}, {"member": "F_C–Ti_Si", "note": "It lies on the hexagonal site of C and the quasi-cubic site of Si. +2 is never the stable charge. Its own record has further notes.", "DD-r²SCAN": 1.2, "r²SCAN": 0.7}, {"member": "Si_C–Ti_Si", "note": "It lies on the quasi-cubic site of C and the quasi-cubic site of Si. +2 is never the stable charge if another defect of the same atoms counts at +3. Its own record has further notes. It's outside the gap in r²SCAN.", "HISS": 0.23, "r²SCAN": -0.21}, {"member": "S_C–Ti_Si", "note": "It lies on the quasi-cubic site of C and the quasi-cubic site of Si.", "DD-r²SCAN": 1.99, "HISS": 1.95, "r²SCAN": 1.59}, {"member": "Cl_C–Ti_Si", "note": "It lies on the quasi-cubic site of C and the quasi-cubic site of Si. Its own record has further notes.", "DD-r²SCAN": 2.33, "HISS": 2.59, "r²SCAN": 1.77}]}, {"quantity": "the mean of the two charges' relaxation energies, in eV", "methods_and_checks": ["DFT, in supercells of 120 to 224 sites, with the screened hybrid HSE06, r²SCAN with 1/ε∞ of exact exchange (DD-r²SCAN), the middle-range hybrid HISS and plain r²SCAN. Each has its own band edges and its own curves, along the line between the two charges' minima. A small v is a vacancy. These missed their lab check: 20 in HSE06, mostly in GaN, were too large by 0.17 eV on average (53% of their mean), as an offset and not a factor, though changes within a host were good to 28%."], "members": [{"member": "Ti_Si–v_C", "note": "It lies on the hexagonal site of C and the quasi-cubic site of Si.", "r²SCAN": 0.41}, {"member": "Ti_Si–C_i", "note": "It lies on the quasi-cubic site of Si. +1 is never the stable charge. Its own record has further notes.", "DD-r²SCAN": 0.87, "HISS": 1.0, "r²SCAN": 0.76}, {"member": "O_C–Ti_Si", "note": "It lies on the hexagonal site of C and the quasi-cubic site of Si.", "DD-r²SCAN": 0.48, "HISS": 0.52, "r²SCAN": 0.43}, {"member": "F_C–Ti_Si", "note": "It lies on the hexagonal site of C and the quasi-cubic site of Si. +2 is never the stable charge. Its own record has further notes.", "DD-r²SCAN": 0.68, "r²SCAN": 0.63}, {"member": "Si_C–Ti_Si", "note": "It lies on the quasi-cubic site of C and the quasi-cubic site of Si. +2 is never the stable charge if another defect of the same atoms counts at +3. Its own record has further notes.", "DD-r²SCAN": 0.44, "HISS": 0.53, "r²SCAN": 0.34}, {"member": "S_C–Ti_Si", "note": "It lies on the quasi-cubic site of C and the quasi-cubic site of Si.", "HISS": 0.52}, {"member": "Cl_C–Ti_Si", "note": "It lies on the quasi-cubic site of C and the quasi-cubic site of Si. Its own record has further notes.", "DD-r²SCAN": 0.58, "HISS": 0.6, "r²SCAN": 0.44}]}, {"quantity": "the classical barrier to capturing an electron, in eV, where the level is in the gap and the curves give one under 2.5", "methods_and_checks": ["DFT, in supercells of 120 to 224 sites, with the screened hybrid HSE06, r²SCAN with 1/ε∞ of exact exchange (DD-r²SCAN), the middle-range hybrid HISS and plain r²SCAN. Each has its own band edges and its own curves, along the line between the two charges' minima. A small v is a vacancy. These missed their lab check: half of 16 in HSE06 were 0.12 to 2.3 eV where the measured activation energy is under 0.09, so a high one doesn't show that the real capture is slow."], "members": [{"member": "Ti_Si–v_C", "note": "It lies on the hexagonal site of C and the quasi-cubic site of Si. HSE06's and r²SCAN's rest on an extended curve."}, {"member": "Ti_Si–C_i", "note": "It lies on the quasi-cubic site of Si. +1 is never the stable charge. Its own record has further notes. HSE06's is not found, as the level stops moving."}, {"member": "O_C–Ti_Si", "note": "It lies on the hexagonal site of C and the quasi-cubic site of Si. HSE06's, DD-r²SCAN's, HISS's and r²SCAN's rest on an extended curve."}, {"member": "F_C–Ti_Si", "note": "It lies on the hexagonal site of C and the quasi-cubic site of Si. +2 is never the stable charge. Its own record has further notes. HSE06's is not found, as the level stops moving."}, {"member": "Si_C–Ti_Si", "note": "It lies on the quasi-cubic site of C and the quasi-cubic site of Si. +2 is never the stable charge if another defect of the same atoms counts at +3. Its own record has further notes. HSE06's is over 2.5."}, {"member": "S_C–Ti_Si", "note": "It lies on the quasi-cubic site of C and the quasi-cubic site of Si. HSE06's, DD-r²SCAN's, HISS's and r²SCAN's rest on an extended curve."}, {"member": "Cl_C–Ti_Si", "note": "It lies on the quasi-cubic site of C and the quasi-cubic site of Si. Its own record has further notes. HSE06's is not found, as the level stops moving. In HSE06 the carrier moves to other atoms on the way to the conduction band, and the curves follow it."}]}, {"quantity": "the classical barrier to capturing a hole, in eV, where the level is in the gap and the curves give one under 2.5", "methods_and_checks": ["DFT, in supercells of 120 to 224 sites, with the screened hybrid HSE06, r²SCAN with 1/ε∞ of exact exchange (DD-r²SCAN), the middle-range hybrid HISS and plain r²SCAN. Each has its own band edges and its own curves, along the line between the two charges' minima. A small v is a vacancy. These missed their lab check: half of 16 in HSE06 were 0.12 to 2.3 eV where the measured activation energy is under 0.09, so a high one doesn't show that the real capture is slow."], "members": [{"member": "Ti_Si–v_C", "note": "It lies on the hexagonal site of C and the quasi-cubic site of Si.", "r²SCAN": 0.0}, {"member": "Ti_Si–C_i", "note": "It lies on the quasi-cubic site of Si. +1 is never the stable charge. Its own record has further notes.", "DD-r²SCAN": 0.01, "HISS": 0.01, "r²SCAN": 0.01}, {"member": "O_C–Ti_Si", "note": "It lies on the hexagonal site of C and the quasi-cubic site of Si.", "DD-r²SCAN": 0.92, "HISS": 0.62, "r²SCAN": 0.56}, {"member": "F_C–Ti_Si", "note": "It lies on the hexagonal site of C and the quasi-cubic site of Si. +2 is never the stable charge. Its own record has further notes.", "r²SCAN": 0.0}, {"member": "Si_C–Ti_Si", "note": "It lies on the quasi-cubic site of C and the quasi-cubic site of Si. +2 is never the stable charge if another defect of the same atoms counts at +3. Its own record has further notes.", "DD-r²SCAN": 0.04, "HISS": 0.04}, {"member": "S_C–Ti_Si", "note": "It lies on the quasi-cubic site of C and the quasi-cubic site of Si."}, {"member": "Cl_C–Ti_Si", "note": "It lies on the quasi-cubic site of C and the quasi-cubic site of Si. Its own record has further notes. HSE06's, DD-r²SCAN's and HISS's rest on an extended curve."}]}]}